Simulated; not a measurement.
{"formula": "Ba5SrSb4", "space_group": "C2/m", "property": "plasma frequency and Fermi velocity", "method": {"name": "r²SCAN+rVV10", "program": "The DFT code and BoltzTraP2 26.3.1", "known_error": "In our tests on 28 metals, its plasma frequencies missed the measured ones by 13% in the median and were mostly too high, most of all in the magnets Fe and FeSn, at 1.7 and 2.6 times the measured."}, "notes": ["BoltzTraP2 interpolated the bands from 357 irreducible k-points. The sums over the Fermi surface are at 300 K, without spin–orbit coupling. The plasma frequency is Drude's, unscreened. All electrons are taken to have one mean free path λ, which isn't calculated. Correlations that make electrons heavier are left out."], "caution": "Some of these results are doubtful; see the notes after them.", "structure": {"cell": {"a": 17.918, "b": 5.682, "c": 8.503, "beta": 89.8}, "sites": [["Ba", "2a", 0, 0, 0], ["Ba", "4i", 0.3417, 0, 0.9847], ["Ba", "4i", 0.3415, 0, 0.5191], ["Sr", "2c", 0, 0, 0.5], ["Sb", "4i", 0.1852, 0, 0.2495], ["Sb", "4i", 0.4843, 0, 0.2553]], "relaxed_in": "r²SCAN+rVV10", "starting_structure": "a calculated one from the Alexandria database"}, "values": {"plasma_frequency_eV": 0.31, "rms_fermi_velocity_1e5_m_per_s": 2.06, "resistivity_times_mean_free_path_1e-16_ohm_m2": null, "lowest_plasma_frequency_eV": 0.21, "highest_plasma_frequency_eV": 0.42, "resistivity_times_mean_free_path_along_best_axis_1e-16_ohm_m2": 682, "resistivity_times_mean_free_path_along_worst_axis_1e-16_ohm_m2": null}, "ground_state": {"method": "r²SCAN+rVV10", "program": "dft", "energy_above_hull_meV_per_atom": 78, "magnetic_order": "none"}, "notes_on_the_results": {"notes": ["The plasma frequency is 0.42 eV along c, 0.24 along b and 0.21 along a, with a root mean square of 0.31. On their own k-mesh, these sums have 0.037 states per eV and atom at the Fermi level.", "The resistivity times λ is 682 × 10⁻¹⁶ Ω m² along c, 1500 along b and 2300 along a, with a harmonic mean of 1200. A product of over 999 isn't given as a value, since it is only rough, and the k-mesh's noise can make it far too low.", "In this method it has few carriers, whose number rests on a slight overlap of the bands, so these figures are only rough.", "The remaining notes are on the crystal's structure and ground state.", "The ground state's bands, in r²SCAN+rVV10, touch or overlap only slightly, and that functional can close a real gap."]}, "run_times": {"this_property": ["r²SCAN+rVV10 single point with band energies, 5 runs (10 atoms, 120 k-points): from 16 s (bands at 57 k-points) to 26 s (bands at 320 k-points) on 16 vCPUs (AMD EPYC), summing to 1.9 min.", "BoltzTraP2, band interpolation and Boltzmann transport, 3 runs (10 atoms, 2 bands): from 2 s (57 irreducible k-points) to 3 s (357 irreducible k-points) on 4 vCPUs (Intel Xeon), summing to 7 s.", "Together these used 30 vCPU-minutes."]}}